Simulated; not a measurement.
{"formula": "Ba3AlF9", "space_group": "Pnma", "property": "electric field gradients and quadrupole couplings", "method": {"name": "r²SCAN", "program": "dft", "known_error": "In our tests on 74 crystals, 83 quadrupole couplings of various elements lay typically 10% from the measured ones, and within 25% four times in five, though small ones can be far off."}, "notes": ["The gradients are for atoms at rest. Vzz is the tensor's principal value of largest size. A coupling is the size of eQVzz/h, for the isotope's tabulated quadrupole moment Q (Stone, IAEA, INDC(NDS)-0833, 2021). A site's number counts its element's sites in the structure's order.", "The remaining notes are on the crystal's structure and ground state.", "The gap of a halide in r²SCAN is typically 25 to 35% too narrow, by our tests."], "caution": "Some of these results are doubtful; see the notes after them.", "values": {"sites": {"Ba1": {"Vzz_1e21_V_per_m2": -6.18, "asymmetry": 0.8, "isotope": "137Ba", "quadrupole_coupling_size_MHz": 35.3, "highest_NQR_line_MHz": 19.4}, "Ba2": {"Vzz_1e21_V_per_m2": -11.2, "asymmetry": 0.09, "isotope": "137Ba", "quadrupole_coupling_size_MHz": 63.8, "highest_NQR_line_MHz": 31.9}, "Ba3": {"Vzz_1e21_V_per_m2": -5.32, "asymmetry": 0.31, "isotope": "137Ba", "quadrupole_coupling_size_MHz": 30.4, "highest_NQR_line_MHz": 15.4}, "Al": {"Vzz_1e21_V_per_m2": 0.059, "asymmetry": 0.1, "Vzz_axis": "at 46° to its shortest bond (to F)", "isotope": "27Al", "quadrupole_coupling_size_MHz": 0.21, "highest_NQR_line_MHz": 0.063}, "F1": {"Vzz_1e21_V_per_m2": 4.68, "asymmetry": 0.06}, "F2": {"Vzz_1e21_V_per_m2": 5.61, "asymmetry": 0.48}, "F3": {"Vzz_1e21_V_per_m2": -1.67, "asymmetry": 0.63}, "F4": {"Vzz_1e21_V_per_m2": 5.16, "asymmetry": 0.13}, "F5": {"Vzz_1e21_V_per_m2": 5.94, "asymmetry": 0.51}, "F6": {"Vzz_1e21_V_per_m2": -2.27, "asymmetry": 0.32}}}, "structure": {"cell": {"a": 10.072, "b": 5.543, "c": 14.835}, "sites": [["Ba", "4c", 0.053, 0.25, 0.1015], ["Ba", "4c", 0.1699, 0.25, 0.5429], ["Ba", "4c", 0.2653, 0.25, 0.8202], ["Al", "4c", 0.4788, 0.25, 0.1682], ["F", "4c", 0.1381, 0.25, 0.275], ["F", "4c", 0.3281, 0.25, 0.1011], ["F", "4c", 0.3601, 0.25, 0.6523], ["F", "8d", 0.0458, 0.0179, 0.4071], ["F", "8d", 0.0812, 0.5192, 0.7413], ["F", "8d", 0.1491, 0.0032, 0.9567]], "relaxed_in": "r²SCAN", "starting_structure": "a measured one from the Crystallography Open Database"}, "ground_state": {"method": "r²SCAN", "program": "dft", "energy_above_hull_meV_per_atom": 8, "magnetic_order": "none"}, "notes_on_the_results": {"notes": ["Among the atoms of Al, Vzz lies along 2 different directions.", "By Löwdin's projections, Al's p orbital along the axis of Vzz holds 0.38 electrons, and the two across it 0.38 each on average. These counts move charge from anions to cations, so they compare only between sites with like neighbours, and to about 0.03 electron. In our tests an imbalance of under 0.2 electron followed the gradient poorly.", "Where the asymmetry is near 1, Vzz's sign and axis say little."]}, "run_times": {"this_property": ["r²SCAN single point with electric field gradients (52 atoms, 48 k-points): 25 s on 16 vCPUs (AMD EPYC).", "r²SCAN single point (52 atoms, 48 k-points): 45 s on 16 vCPUs (AMD EPYC).", "Together these used 19 vCPU-minutes."]}}